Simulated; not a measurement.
{"formula": "Zr5Bi3N", "space_group": "P6_3/mcm", "property": "Bader charges", "method": {"name": "r²SCAN, with Bader's analysis of the density", "program": "our DFT code", "known_error": "In our tests on over 100 crystals, our DFT code's and VASP's mean charges of an element differed by 0.01 e in the median, and by about 0.3 e at most, in perchlorates, where our DFT code's match a calculation with all the electrons."}, "notes": ["Sites are numbered by element in the order of the structure's list, and are given only where an element's atoms differ by 0.05 e or more.", "A Bader charge is not an oxidation state: in a salt it's usually smaller, and in an alloy it also counts how the atoms share the space.", "Our own script averages the atoms' charges, and gives any maximum of the density on a bond between two like atoms of a non-metal or metalloid to those atoms.", "Electrons between the atoms, as in an electride, count as an atom's unless the density has a maximum there.", "The values leave out spin–orbit coupling."], "structure": {"cell": {"a": 8.569, "c": 5.931}, "sites": [["Zr", "4d", "1/3", "2/3", 0], ["Zr", "6g", 0.2119, 0, 0.25], ["Bi", "6g", 0.597, 0, 0.25], ["N", "2b", 0, 0, 0]], "relaxed_in": "r²SCAN", "starting_structure": "a calculated one from the Alexandria database"}, "values": {"mean_charges_e": {"Zr": 1.24, "Bi": -1.45, "N": -1.87}, "charges_of_unlike_sites_e": {"Zr1": 0.99, "Zr2": 1.41}, "mean_basin_volumes_Å3": {"Zr": 16.5, "Bi": 31.2, "N": 12.8}}, "ground_state": {"method": "r²SCAN", "program": "our DFT code", "energy_above_hull_meV_per_atom": 65, "magnetic_order": "none"}, "run_times": {"this_property": ["Our DFT code, r²SCAN single point with Bader charges (18 atoms, 324 k-points): 24 s on 16 vCPUs (Intel Xeon)."]}}